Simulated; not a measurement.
{"formula": "Sr2GaAlSe5", "space_group": "Cmc2_1", "property": "point defect", "of": {"defect": "Se vacancy", "site": ["Se", "4a", 0, 0.2835, 0.0216]}, "method": {"name": "HSE06 supercell at one k-point, with the atoms held where r²SCAN+rVV10 left them after a search in PBEsol, and corrected for its size", "program": "VASP 6.6.1, with our DFT code for the band gap and the permittivities, and pydefect 0.10.1 for the correction", "known_error": "Seven anion vacancies' levels were 0.5 eV from measured ones on average."}, "notes": ["Charges from +2 to 0 were calculated, in a supercell of 54 atoms whose images lie 11.0 Å apart. There, at one mean-value k-point, away from Γ, VASP relaxed nine defect structures with PBEsol, and then, with r²SCAN+rVV10, the best at each charge that the defect held. A relaxation stops, often at its first step in the second functional, once it is predicted to gain under 4 meV more in the first or 8 meV in the second, and that gain is counted. One that runs out of steps may have up to 50 meV left. The size correction (after Kumagai and Oba) uses a static permittivity of 12.5 to 16.3 by axis. Of three sites it is on the one that is lowest at a charge of +2, by 0.15 and 0.17 eV in PBEsol. Its other charges were started only there, and on another site its levels may differ. Of the five sites that Se has, only three were calculated.", "The remaining notes are on the crystal's structure and ground state.", "The gap in r²SCAN+rVV10 is typically 20 to 30% too narrow, by our tests."], "caution": "Some of these results are doubtful; see the notes after them.", "structure": {"cell": {"a": 3.889, "b": 18.713, "c": 12.404}, "sites": [["Sr", "4a", 0, 0.1156, 0], ["Sr", "4a", 0, 0.1231, 0.3794], ["Ga", "4a", 0, 0.4371, 0.2329], ["Al", "4a", 0, 0.2265, 0.6575], ["Se", "4a", 0, 0.0429, 0.6222], ["Se", "4a", 0, 0.2835, 0.0216], ["Se", "4a", 0, 0.3114, 0.2926], ["Se", "4a", 0, 0.3525, 0.687], ["Se", "4a", 0, 0.4956, 0.4007]], "relaxed_in": "r²SCAN+rVV10", "starting_structure": "a calculated one from the Alexandria database"}, "values": {"host_band_gap_eV": 2.27, "stable_charges": [2, 0], "further_charges_may_be_stable": true, "transition_levels": [{"charges": "+2/0", "above_valence_band_eV": 1.79, "below_conduction_band_eV": 0.48}]}, "ground_state": {"method": "r²SCAN+rVV10", "program": "our DFT code", "energy_above_hull_meV_per_atom": 67, "magnetic_order": "none"}, "notes_on_the_results": {"notes": ["VASP then ran HSE06 on four of the defect's structures and on the perfect cell, with the atoms held. Those are the states that were stable in r²SCAN or might become so, and the hybrid hasn't tested any other charge. The valence-band top is the perfect cell's highest level, moved by r²SCAN's step from its k-point to the true top, and the gap of 2.3 eV is HSE06's by our DFT code.", "As the Fermi level rises through the gap, the defect's charge seems to go from +2 to 0. (+2/0) lies 1.79 eV above the valence-band top and 0.48 eV below the conduction-band bottom. It takes more than one electron at once, but there the charge +1 lies 0.02 eV higher, so near that a negative U isn't shown. No negative state was found to be stable in the gap.", "Counting from the valence-band top, the study from r²SCAN+rVV10's energies, in the same gap, has (+2/+1) at 1.60 eV; (+1/0) unsettled at 1.90 eV. That study's energy at a charge of +1 isn't plain r²SCAN's, whose self-interaction tends to spread a carrier. The trapped electron's energy is taken from its orbital, as calculated in the same structure without that carrier. Not all of that study's levels are settled.", "At a charge of +2, its 2 nearest Al (at first 2.58 Å away) move about 0.45 Å outwards. At a charge of 0, its 2 nearest Al (at first 2.58 Å away) move by up to 0.6 Å outwards and 0.4 Å inwards.", "With self-interaction taken out, the study in r²SCAN traps an electron 0.66 eV from the conduction-band bottom, at a charge of +1. Methods can differ by half an eV or more on such a carrier, even on one structure.", "No run was made at a negative charge, since the search stops where PBEsol shows no level of the defect's own for more electrons, so such a state isn't ruled out.", "The study in r²SCAN has these doubts, which the hybrid hasn't tested. A separate search, for the crystal's doping limits, found this defect lower, with a formation energy at the valence-band top of 4.00 eV at a charge of −1 and 6.30 eV at −2, though perhaps on another site. So a stable charge or a level may be missing or wrong here."]}, "run_times": {"this_property": ["Our DFT code, r²SCAN single point, 2 runs (18 atoms): 13 s (20 k-points) and 39 s (80 k-points) on 4 vCPUs (AMD EPYC).", "Our DFT code, r²SCAN single point with band energies (18 atoms, 20 k-points, bands at 48 k-points): 17 s on 16 vCPUs (AMD EPYC).", "Our DFT code, r²SCAN single point with band energies, 2 runs (18 atoms): 20 s (20 k-points, bands at 8 k-points) and 31 s (81 k-points, bands at 4 k-points) on 4 vCPUs (AMD EPYC).", "Our DFT code, HSE06 single point with band energies (18 atoms, 20 k-points, bands at 1 k-point): 3.3 min on 16 vCPUs (AMD EPYC).", "Our DFT code, r²SCAN DFPT Γ-point phonons, permittivity and Born charges with their ground state (18 atoms, 40 k-points, further k-points of its own for the field's response): 2.8 min on 16 vCPUs (AMD EPYC).", "pydefect, finite-size charge corrections, 14 runs: 2 to 3 s each on 4 vCPUs, summing to 33 s.", "Its runs, timed or not, include those on the perfect crystal, and the semilocal search for the defect's structures."]}}